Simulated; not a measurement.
{"formula": "BaSr3Pd8", "space_group": "R3m", "property": "orbital make-up of the electronic states", "method": {"name": "r²SCAN, with Löwdin's projections of the states", "program": "our DFT code", "known_error": "In our tests on 61 crystals, our DFT code and VASP agreed within 0.05 eV on a centre and 1 point on a share nine times in ten, but another choice of orbitals often changes a share by 10 to 60% of itself, and typically moves a centre by 0.1 eV, or by 0.3 for an early metal's d and 0.7 for a metal's p."}, "notes": ["Our DFT code projects the states on free atoms' orbitals, made orthogonal by Löwdin's method, and our own script averages over energy, so counts and shares are approximate.", "A shell's centre is the mean energy of the middle 80% of its filled states, over all its element's atoms, and its marks are the means around their 10% and 90% points. Its count includes its share of the bonds, so a formally empty shell has one too.", "Energies are from the Fermi level, and states are counted down to −12 eV, or −17 for Ba 5p. A shell may have gaps between its marks, so its centre is a mean and needn't be a level. Weight in a distant band can pull a mark far out, and the centre too.", "Densities of states are of both spins, and are converged to about 5%, except beside narrow peaks and in dips. Those at the Fermi level are averaged over about 0.1 eV, so beside a steep edge they take in its tail.", "The empty d shells of Ba and Sr are projected on for the shares, and not for the counts.", "The d shells of Ba and Sr are wide enough to take in part of the neighbours' states, so their weight at the Fermi level can be too high.", "These states are calculated without spin–orbit coupling, which would split Ba 5p."], "caution": "Some of these results are doubtful; see the notes after them.", "structure": {"cell": {"a": 5.585, "c": 27.37}, "sites": [["Ba", "3a", 0, 0, 0], ["Sr", "3a", 0, 0, 0.1253], ["Sr", "3a", 0, 0, 0.4997], ["Sr", "3a", 0, 0, 0.6244], ["Pd", "3a", 0, 0, 0.312], ["Pd", "3a", 0, 0, 0.8126], ["Pd", "9b", 0.1665, 0.8335, 0.3968], ["Pd", "9b", 0.1672, 0.8328, 0.8947]], "relaxed_in": "r²SCAN", "starting_structure": "a calculated one from the Alexandria database"}, "values": {"filled_shells": {"Ba 5p": {"electrons_per_atom": 5.9, "centre_eV": -13.83, "lower_mark_eV": -13.9, "upper_mark_eV": -12.9}, "Pd 4d": {"electrons_per_atom": 9.5, "centre_eV": -2.71, "lower_mark_eV": -4.0, "upper_mark_eV": -1.3}}, "states_at_the_fermi_level_per_eV_per_atom": 0.29, "mean_states_per_eV_per_atom_in_ranges_from_the_fermi_level": {"−1.5 to 0 eV": 0.63, "−0.3 to 0 eV": 0.23, "0 to 0.3 eV": 0.44, "0 to 1.5 eV": 0.4}, "shares_at_the_fermi_level_percent": {"Pd 4d": 36, "Sr 4d": 15, "Ba 5d": 8, "the rest": 41}, "states_at_the_fermi_level_per_eV_per_atom_of_its_element": {"Ba 5d": 0.28, "Sr 4d": 0.17, "Pd 4d": 0.16}}, "ground_state": {"method": "r²SCAN", "program": "our DFT code", "energy_above_hull_meV_per_atom": 7, "magnetic_order": "none"}, "notes_on_the_results": {"notes": ["Within 1.5 eV of the Fermi level the density of states, per eV and atom and averaged over about 0.1 eV, is highest (1.46) at −1.40 eV. Within 1.5 eV of the Fermi level it is lowest (0.19) at −0.15 eV.", "The rest of the states lies in shells that aren't named, such as most elements' outer s, or in no orbital, as between the atoms. At the Fermi level it is so large that the named shells are a poor description. Most metals' empty p shells aren't projected on, so their neighbours' counts and shares take in part of that weight."]}, "run_times": {"this_property": ["Our DFT code, r²SCAN single point with density of states, 2 runs (12 atoms, 8×8×8 k-mesh, 14×14×14 k-mesh for the density of states): 82 s to 1.8 min each on 16 vCPUs (AMD EPYC).", "Of these, the runs added for the analysis of the shells (methods run: r²SCAN) used 29 vCPU-minutes.", "Of these, the runs added for the analysis of the Fermi level (methods run: r²SCAN) used 22 vCPU-minutes.", "A calculation may also rest on runs that weren't added for it."]}}